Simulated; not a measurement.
{"formula": "V4Mn2Zn3C3", "space_group": "C2/c", "property": "electric field gradients and quadrupole couplings", "method": {"name": "r²SCAN", "program": "dft", "known_error": "In our tests on 74 crystals, none a known magnet or with a U, 83 quadrupole couplings lay typically 10% from the measured ones, but small ones can be far off, and in four salts with nearly degenerate d orbitals Fe's Mössbauer splittings were mostly 1.6 to 3 times too large."}, "notes": ["The gradients are for atoms at rest. Vzz is the tensor's principal value of largest size. A coupling is the size of eQVzz/h, for the isotope's tabulated quadrupole moment Q (Stone, IAEA, INDC(NDS)-0833, 2021). A site's number counts its element's sites in the structure's order.", "The gradients are those of the magnetic state, whose order, uneven filling of the orbitals or slight distortion can give a site a gradient or an asymmetry that the structure's symmetry forbids. Where it makes a site's atoms differ, the largest is given. An NQR line leaves out the hyperfine field of that order, which would split it.", "The remaining notes are on the crystal's structure and ground state.", "r²SCAN can give a metal moments that are too large, or that the real one lacks, and can choose the wrong order."], "caution": "Some of these results are doubtful; see the notes after them.", "values": {"sites": {"V1": {"Vzz_1e21_V_per_m2": 2.09, "asymmetry": 0.33, "Vzz_axis": "at 49° to its shortest bond (to C)", "isotope": "51V", "quadrupole_coupling_size_MHz": 2.63, "highest_NQR_line_MHz": 0.557}, "V2": {"Vzz_1e21_V_per_m2": 2.06, "asymmetry": 0.23, "Vzz_axis": "at 48° to its shortest bond (to C)", "isotope": "51V", "quadrupole_coupling_size_MHz": 2.59, "highest_NQR_line_MHz": 0.553}, "Mn": {"Vzz_1e21_V_per_m2": -1.04, "asymmetry": 0.97, "isotope": "55Mn", "quadrupole_coupling_size_MHz": 8.32, "highest_NQR_line_MHz": 2.21}, "Zn1": {"Vzz_1e21_V_per_m2": -6.21, "asymmetry": 0.04, "isotope": "67Zn", "quadrupole_coupling_size_MHz": 18.3, "highest_NQR_line_MHz": 5.49}, "Zn2": {"Vzz_1e21_V_per_m2": -6.31, "asymmetry": 0.03, "isotope": "67Zn", "quadrupole_coupling_size_MHz": 18.6, "highest_NQR_line_MHz": 5.58}, "C1": {"Vzz_1e21_V_per_m2": 1.3, "asymmetry": 0.13}, "C2": {"Vzz_1e21_V_per_m2": -0.65, "asymmetry": 0.06}}}, "structure": {"cell": {"a": 8.677, "b": 4.991, "c": 13.304, "beta": 102.59}, "sites": [["V", "8f", 0.1114, 0.0879, 0.0838], ["V", "8f", 0.224, 0.0814, 0.4162], ["Mn", "8f", 0.0528, 0.4175, 0.9128], ["Zn", "4e", 0, 0.9126, 0.25], ["Zn", "8f", 0.1639, 0.4197, 0.2506], ["C", "4c", 0.25, 0.25, 0], ["C", "8f", 0.0845, 0.2466, 0.5001]], "relaxed_in": "r²SCAN", "starting_structure": "a calculated one from the Open Quantum Materials Database"}, "ground_state": {"method": "r²SCAN", "program": "dft", "energy_above_hull_meV_per_atom": 120, "magnetic_order": "ferromagnetic", "kind_of_order_is_decided_in_this_method": false}, "notes_on_the_results": {"notes": ["By Löwdin's projections, V1's d orbitals hold 3.99 electrons, and dxy + dx²−y² − (dxz + dyz)/2 − dz² is +0.01, with z along the axis of Vzz; V2's d orbitals hold 3.99 electrons, and dxy + dx²−y² − (dxz + dyz)/2 − dz² is 0.00, with z along the axis of Vzz. These counts move charge from anions to cations, so they compare only between sites with like neighbours, and to about 0.03 electron. A positive imbalance makes Vzz more positive, but uneven p orbitals, which aren't counted, often outweigh it.", "At Mn, Zn1, Zn2, C1 and C2, a coarser mesh of k-points may change the gradient by up to a quarter, or by 0.04 × 10²¹ V/m² where it is small.", "Where the asymmetry is near 1, Vzz's sign and axis say little.", "The remaining notes are on the crystal's structure and ground state.", "The magnetic order is undecided, since the lowest states are too close to rank with confidence."]}, "run_times": {"this_property": ["r²SCAN single point with electric field gradients, 2 runs (24 atoms, spin-polarised): 2.5 min (300 k-points) and 5.7 min (676 k-points) on 16 vCPUs (Intel Xeon).", "r²SCAN single point (24 atoms, 300 k-points, spin-polarised): 2.8 min on 16 vCPUs (Intel Xeon).", "Together these used 2.9 vCPU-hours."]}}